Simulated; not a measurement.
{"material": "amorphous SiO₂/largely crystalline HfO₂ with an oxide layer of 50% Ba and 50% La", "family": "dipole layers between amorphous silica and largely crystalline hafnia", "design": {"dopant": "Ba", "codopant": "La", "share": 50}, "added_cations_1e14_per_cm2": {"Ba": 3.63, "La": 3.63}, "method": "Learned potentials made this structure. NEP89 quenched the two films, and PET-MAD relaxed them, and then, with every mass set to 25 u, melted the middle of the stack at 5000 K, held it at 3200 K for 4.5 ps, cooled it to 1400 K in 9 ps and then to 100 K, and relaxed it. r²SCAN at 500 eV (PAW, Γ point, dipole correction) then relaxed it for up to 12 steps, towards 0.12 eV/Å. Atoms tagged 0 stayed where the potentials put them, and those tagged 2 moved as one body. The undoped stacks' and crystalline oxides' values were calculated beforehand in the DFT code, with the same PAW files. A threshold shift is the vacuum step of a blank, which is the same stack with a layer of HfO₂, less this stack's.", "check_against_measurements": "This method missed its check: for six elements, differences between mean shifts were 0.32 V off, where 0.25 was allowed and predicting no change gives 0.44. That supports a large change's direction, and not its size. The other quantities are unchecked. No measured shift was compared for Ba.", "limits": "There is no silicon channel, gate metal or fixed charge, and the layer was put at the interface by hand. The potentials have no explicit long-range electrostatics. PET-MAD's energies favour large dipoles more than r²SCAN's do, so it probably exaggerates differences between layers. The slab's free faces can set its gap. The melt's height is fixed by an assumed volume for each oxide, which the added thickness mostly repeats.", "note": "This is one small glass. Its step scatters from glass to glass by 0.6 to 1.2 V, depending on the layer, so only the mean of many is a prediction. A state's shares are as the DFT code divides it among the atoms, and another division would give other shares.", "zero_of_the_shifts": "The blank only adds HfO₂ to HfO₂, which should shift nothing, yet its vacuum step lies 0.26 ± 0.05 V from that of the stack with no layer, for an unknown cause. So the zero of these shifts is unsure by about that much, and those from the blank were mostly more negative than the measured ones.", "threshold_shift_of_all_cells_V": {"mean": -1.017, "standard_error": 0.071, "cells": 128, "mean_from_the_stack_with_no_layer": -0.752}, "r2SCAN": {"vacuum_step_hafnia_less_silica_eV": 0.038, "slab_gap_eV": 4.002, "highest_filled_state_shares": {"Si": 0.01, "O": 0.94, "Hf": 0.03, "La": 0.03, "Ba": 0.0}, "lowest_empty_state_shares": {"Si": 0.29, "O": 0.67, "Hf": 0.0, "La": 0.0, "Ba": 0.03}, "threshold_shift_V": -2.013, "largest_force_left_eV_per_angstrom": 0.101, "dopants": {"Ba": {"effective_coordination_number": 5.02, "oxygen_bond_angstrom": 2.647, "share_of_its_oxygens_on_Si": 0.7, "share_of_its_oxygens_on_Hf": 0.3}, "La": {"effective_coordination_number": 5.24, "oxygen_bond_angstrom": 2.414, "share_of_its_oxygens_on_Si": 0.39, "share_of_its_oxygens_on_Hf": 0.61}}, "Si_O_Si_bridges": 43, "oxygens_on_one_Si": 10, "O_O_bonds": 0}, "structure_from_the_learned_potentials": {"cell_angstrom": [10.5, 10.5, 30.0], "elements": "Si Si O O O Si O Si Si O O Si O O Si O O O O O O Si O O Si Si Si Si O O O Si O O O O Si O Si O O O O O Si O O O Si O O Si O Si O O Si O O O Si O Si O O O O O Si O Si O O O O Hf O Hf O Hf O O Hf O Hf Hf O O Hf O O O Hf O Hf O Hf O O O Hf O Hf O Hf Hf O Hf O O O O O O O O O O O O Hf O O O O Hf Hf O O Hf O O O Hf Hf Hf O Hf O O Hf O O O O O La Ba O La O Ba O O Ba La Ba O O O O La", "tags": "011011000100011110110110101111011001110111111100100100111010000011000100212111112222122221121212211111221112212111212121221212121222212221112211111111111111111111", "positions_angstrom": [[5.265, 9.789, 6.422], [7.183, 6.014, 9.447], [0.627, 7.63, 14.837], [4.364, 3.748, 6.827], [7.572, 5.45, 11.043], [5.465, 0.279, 13.438], [2.082, 4.79, 7.478], [4.171, 7.804, 8.435], [0.012, 1.104, 7.149], [3.096, 9.264, 12.136], [4.382, 6.175, 8.155], [0.307, 8.926, 6.157], [2.952, 1.602, 7.632], [8.948, 1.439, 11.315], [10.309, 7.763, 11.078], [8.204, 3.551, 12.871], [6.026, 4.892, 13.126], [5.263, 8.869, 7.8], [10.402, 3.643, 11.536], [9.95, 8.347, 12.502], [6.665, 4.502, 8.948], [2.886, 8.063, 11.085], [1.788, 2.918, 9.344], [0.81, 10.486, 6.261], [0.733, 0.942, 13.855], [8.231, 9.89, 6.394], [9.971, 8.514, 14.167], [4.521, 4.919, 13.963], [6.334, 10.186, 12.222], [1.461, 0.766, 12.414], [0.596, 0.721, 8.647], [7.038, 4.256, 12.018], [10.126, 2.132, 13.676], [3.448, 6.298, 5.786], [4.139, 8.991, 5.496], [4.347, 6.443, 14.409], [2.918, 0.374, 11.855], [6.321, 3.092, 11.108], [2.056, 1.378, 8.965], [1.345, 8.012, 10.652], [9.311, 8.44, 9.96], [10.369, 10.141, 14.372], [6.231, 7.22, 9.802], [6.221, 1.203, 14.539], [0.251, 4.814, 10.53], [4.127, 1.03, 12.712], [1.498, 8.148, 5.366], [10.365, 4.466, 8.954], [9.423, 2.578, 12.269], [6.758, 9.815, 5.736], [2.825, 8.132, 7.577], [5.581, 3.636, 9.764], [8.307, 6.558, 8.247], [2.994, 7.885, 5.969], [3.831, 8.428, 9.858], [2.846, 0.693, 10.229], [3.268, 5.112, 11.356], [8.932, 0.849, 6.786], [10.032, 6.183, 10.964], [9.318, 9.075, 5.468], [3.603, 5.219, 7.047], [0.397, 2.699, 7.038], [4.455, 2.186, 7.434], [5.073, 0.924, 6.596], [4.277, 4.43, 10.27], [1.828, 5.122, 10.677], [5.297, 2.321, 8.832], [10.45, 8.149, 7.576], [1.056, 3.74, 8.147], [3.551, 6.699, 11.651], [9.045, 8.014, 8.405], [8.076, 9.159, 7.827], [2.111, 5.674, 24.574], [0.359, 9.919, 19.034], [9.107, 5.674, 24.57], [9.119, 8.601, 19.098], [7.472, 7.35, 18.862], [3.809, 5.836, 20.557], [2.178, 9.862, 17.088], [7.329, 0.557, 20.579], [9.1, 2.864, 24.63], [2.106, 0.423, 24.58], [0.358, 1.715, 24.208], [0.362, 0.462, 22.624], [9.24, 3.345, 19.058], [9.114, 9.553, 23.11], [9.112, 0.425, 24.582], [0.357, 3.188, 22.822], [3.859, 6.963, 24.206], [5.723, 1.782, 20.465], [5.417, 6.997, 20.247], [5.608, 8.113, 24.633], [7.403, 5.892, 20.416], [5.604, 0.423, 24.566], [2.026, 8.603, 18.765], [7.367, 0.456, 22.624], [2.11, 4.301, 23.103], [9.119, 4.59, 20.92], [2.072, 4.562, 20.961], [0.459, 2.041, 19.017], [5.496, 3.289, 19.157], [2.061, 9.829, 20.949], [9.104, 4.299, 23.104], [7.345, 5.71, 22.624], [0.352, 6.045, 20.445], [3.806, 0.547, 20.486], [8.396, 8.334, 14.545], [5.602, 4.303, 23.107], [2.111, 2.866, 24.631], [9.12, 7.088, 20.702], [2.109, 8.116, 24.632], [7.229, 9.993, 18.88], [3.868, 4.541, 19.01], [5.635, 4.571, 20.987], [7.363, 8.434, 22.821], [8.864, 1.828, 20.332], [5.604, 5.671, 24.585], [9.083, 9.8, 20.924], [3.847, 0.454, 22.619], [0.362, 4.644, 18.945], [5.61, 9.545, 23.103], [5.602, 2.864, 24.631], [2.231, 7.075, 20.335], [3.86, 8.43, 22.813], [3.881, 9.49, 19.164], [3.854, 1.714, 24.2], [2.138, 3.235, 19.247], [3.856, 3.178, 22.806], [7.357, 4.358, 18.986], [7.358, 6.963, 24.208], [0.362, 8.434, 22.811], [0.363, 5.711, 22.619], [7.352, 3.184, 22.812], [0.424, 0.694, 20.57], [0.362, 6.967, 24.202], [2.111, 9.552, 23.105], [3.863, 5.707, 22.622], [5.734, 8.596, 19.029], [2.155, 1.822, 20.817], [5.466, 8.601, 17.049], [7.354, 1.717, 24.202], [9.114, 8.114, 24.634], [3.73, 1.909, 18.893], [9.099, 2.677, 17.21], [4.584, 3.841, 15.12], [1.739, 1.295, 15.033], [3.344, 8.351, 15.612], [7.291, 3.362, 15.542], [0.214, 7.365, 18.737], [0.225, 0.695, 16.966], [5.645, 9.759, 20.988], [7.268, 0.302, 10.074], [3.441, 4.429, 12.799], [2.094, 3.237, 17.2], [1.005, 5.595, 16.56], [3.734, 2.018, 16.309], [6.288, 7.656, 12.632], [9.127, 9.428, 17.179], [2.721, 7.236, 17.49], [5.831, 2.539, 17.392], [5.037, 9.48, 14.354], [7.161, 9.688, 16.02]]}, "structure_after_r2SCAN": {"cell_angstrom": [10.5, 10.5, 30.0], "elements": "Si Si O O O Si O Si Si O O Si O O Si O O O O O O Si O O Si Si Si Si O O O Si O O O O Si O Si O O O O O Si O O O Si O O Si O Si O O Si O O O Si O Si O O O O O Si O Si O O O O Hf O Hf O Hf O O Hf O Hf Hf O O Hf O O O Hf O Hf O Hf O O O Hf O Hf O Hf Hf O Hf O O O O O O O O O O O O Hf O O O O Hf Hf O O Hf O O O Hf Hf Hf O Hf O O Hf O O O O O La Ba O La O Ba O O Ba La Ba O O O O La", "tags": "011011000100011110110110101111011001110111111100100100111010000011000100212111112222122221121212211111221112212111212121221212121222212221112211111111111111111111", "positions_angstrom": [[5.265, 9.789, 6.422], [7.159, 6.024, 9.435], [0.444, 7.597, 14.807], [4.364, 3.748, 6.827], [7.51, 5.489, 11.045], [5.384, 0.302, 13.385], [2.082, 4.79, 7.478], [4.171, 7.804, 8.435], [0.012, 1.104, 7.149], [3.074, 9.244, 12.134], [4.382, 6.175, 8.155], [0.307, 8.926, 6.157], [2.952, 1.602, 7.632], [8.924, 1.564, 11.247], [10.274, 7.771, 11.07], [8.204, 3.62, 12.874], [5.973, 4.879, 13.12], [5.263, 8.869, 7.8], [10.436, 3.702, 11.577], [9.835, 8.342, 12.47], [6.665, 4.502, 8.948], [2.867, 8.06, 11.068], [1.79, 2.917, 9.34], [0.81, 10.486, 6.261], [0.619, 0.844, 13.776], [8.231, 9.89, 6.394], [9.795, 8.48, 14.133], [4.448, 4.89, 13.917], [6.207, 10.202, 12.139], [1.335, 0.657, 12.328], [0.596, 0.721, 8.647], [7.012, 4.281, 12.024], [10.108, 2.12, 13.637], [3.448, 6.298, 5.786], [4.139, 8.991, 5.496], [4.249, 6.416, 14.331], [2.843, 0.348, 11.846], [6.309, 3.108, 11.115], [2.056, 1.378, 8.965], [1.317, 8.011, 10.669], [9.304, 8.465, 9.943], [10.153, 10.12, 14.304], [6.189, 7.232, 9.738], [6.164, 1.241, 14.444], [0.244, 4.838, 10.518], [4.012, 1.049, 12.719], [1.498, 8.148, 5.366], [10.365, 4.466, 8.954], [9.413, 2.643, 12.26], [6.758, 9.815, 5.736], [2.825, 8.132, 7.577], [5.584, 3.636, 9.762], [8.307, 6.558, 8.247], [2.994, 7.885, 5.969], [3.792, 8.452, 9.836], [2.832, 0.685, 10.224], [3.252, 5.11, 11.295], [8.932, 0.849, 6.786], [9.996, 6.196, 10.924], [9.318, 9.075, 5.468], [3.603, 5.219, 7.047], [0.397, 2.699, 7.038], [4.455, 2.186, 7.434], [5.073, 0.924, 6.596], [4.258, 4.422, 10.215], [1.82, 5.153, 10.607], [5.297, 2.321, 8.832], [10.45, 8.149, 7.576], [1.056, 3.74, 8.147], [3.551, 6.689, 11.593], [9.045, 8.014, 8.405], [8.076, 9.159, 7.827], [1.965, 5.439, 24.45], [0.203, 9.717, 18.923], [8.96, 5.439, 24.446], [8.98, 8.389, 18.971], [7.328, 7.138, 18.736], [3.666, 5.611, 20.437], [2.077, 9.724, 17.05], [7.19, 0.33, 20.469], [8.953, 2.63, 24.506], [1.959, 0.189, 24.456], [0.211, 1.481, 24.084], [0.215, 0.227, 22.5], [9.101, 3.127, 18.96], [8.967, 9.318, 22.986], [8.965, 0.19, 24.458], [0.21, 2.953, 22.698], [3.712, 6.729, 24.082], [5.582, 1.551, 20.345], [5.276, 6.763, 20.112], [5.462, 7.879, 24.509], [7.253, 5.676, 20.287], [5.458, 0.188, 24.442], [1.882, 8.428, 18.693], [7.22, 0.222, 22.5], [1.963, 4.066, 22.979], [8.976, 4.362, 20.795], [1.929, 4.334, 20.835], [0.306, 1.85, 18.935], [5.35, 3.07, 19.058], [1.907, 9.597, 20.818], [8.958, 4.064, 22.98], [7.198, 5.475, 22.5], [0.207, 5.824, 20.33], [3.673, 0.338, 20.367], [8.216, 8.288, 14.468], [5.455, 4.069, 22.983], [1.965, 2.631, 24.507], [8.974, 6.861, 20.57], [1.962, 7.881, 24.508], [7.095, 9.785, 18.75], [3.73, 4.33, 18.875], [5.487, 4.336, 20.857], [7.217, 8.199, 22.697], [8.712, 1.608, 20.228], [5.458, 5.437, 24.461], [8.932, 9.568, 20.801], [3.7, 0.22, 22.495], [0.211, 4.441, 18.819], [5.463, 9.31, 22.979], [5.455, 2.629, 24.507], [2.092, 6.846, 20.21], [3.713, 8.196, 22.689], [3.75, 9.27, 19.084], [3.707, 1.48, 24.076], [1.998, 3.022, 19.135], [3.709, 2.943, 22.681], [7.213, 4.152, 18.854], [7.212, 6.728, 24.084], [0.215, 8.199, 22.687], [0.217, 5.476, 22.495], [7.205, 2.949, 22.688], [0.276, 0.475, 20.461], [0.215, 6.733, 24.078], [1.964, 9.317, 22.981], [3.716, 5.472, 22.498], [5.602, 8.386, 18.926], [2.018, 1.591, 20.694], [5.34, 8.504, 16.944], [7.208, 1.483, 24.078], [8.967, 7.879, 24.51], [3.599, 1.716, 18.776], [8.918, 2.413, 17.124], [4.478, 3.815, 15.077], [1.688, 1.066, 14.927], [3.267, 8.293, 15.573], [7.153, 3.377, 15.562], [0.082, 7.158, 18.619], [0.128, 0.541, 16.878], [5.526, 9.52, 20.862], [7.281, 0.315, 10.071], [3.4, 4.398, 12.724], [1.909, 3.018, 17.088], [0.881, 5.498, 16.492], [3.624, 1.903, 16.198], [6.218, 7.677, 12.637], [9.007, 9.249, 17.064], [2.599, 7.089, 17.386], [5.718, 2.303, 17.292], [4.954, 9.522, 14.323], [7.036, 9.717, 16.027]]}, "run_times": ["melt and quench of 2 cells with the learned potential PET-MAD, 64 runs (162 atoms): 1,986 to 5,332 s each on 4 vCPUs (AMD EPYC, Intel Xeon).", "r²SCAN relaxation, 128 runs (162 atoms): 138 to 1,000 s each on 16 vCPUs (AMD EPYC, Intel Xeon).", "HSE06 single point, 4 runs (162 atoms): 457 to 751 s each on 16 vCPUs (AMD EPYC)."]}